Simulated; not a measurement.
{"formula": "ZrP2Se6", "space_group": "R3", "property": "barrier to an ion's migration", "of": {"ion": "Se", "charge": -2, "mechanism": "vacancy", "path": "the easiest"}, "method": {"name": "r²SCAN+rVV10 in a supercell, on paths from nudged elastic bands in the learned potential PET-MAD", "program": "The DFT code, with UPET 0.3.1 and ASE 3.30 for the paths", "known_error": "For doubly charged ions in crystals without moments we have compared only four barriers with measurements, which plain r²SCAN missed by 0.1 to 0.3 eV, three of them too low."}, "notes": ["The remaining notes are on the crystal's structure and ground state.", "The gap in r²SCAN+rVV10 is typically 20 to 30% too narrow, by our tests."], "structure": {"cell": {"a": 6.484, "c": 20.136}, "sites": [["Zr", "3a", 0, 0, 0], ["P", "3a", 0, 0, 0.2771], ["P", "3a", 0, 0, 0.387], ["Se", "9b", 0.0028, 0.3598, 0.752], ["Se", "9b", 0.0066, 0.6397, 0.5794]], "relaxed_in": "r²SCAN+rVV10", "starting_structure": "a calculated one from the Alexandria database"}, "values": {"barrier_eV": null}, "ground_state": {"method": "r²SCAN+rVV10", "program": "dft", "energy_above_hull_meV_per_atom": 0, "magnetic_order": "none"}, "notes_on_the_results": {"notes": ["No barrier is given, since with the charge of Se as a simple ion, the vacancy's supercell has no gap left, so either that isn't its charge or the supercell is too small.", "The search ran in the learned potential PET-MAD, in a supercell of 72 atoms that repeats every 13.0 Å, with the crystal's lattice held. The vacancy is made by removing Se²⁻, against a uniform background charge. Se has covalent bonds here, so a real vacancy may take a lower charge.", "As the potential relaxes it in this supercell, without DFT, the vacancy is lowest at Se2. It is 0.01 eV higher at Se1. In r²SCAN+rVV10, Se1 is the lowest, and Se2 is 0.01 eV higher.", "Energies are counted from the vacancy's lowest form, and the potential's values, in the same supercell, are in brackets. Those values and all of the potential's other figures below come from structures that the potential relaxed and DFT didn't. The vacancy's hops calculated in r²SCAN+rVV10 are one from Se1 to Se1, of 3.63 Å in the ab plane, with its saddle at 0.70 eV (1.28); one from Se1 to Se1, of 3.59 Å in the ab plane, at 1.23 eV (1.32).", "DFT's steps broke off before they had settled the saddle at 0.70 eV, so that energy is only the last step's, and is no result. The potential's own energies, on structures that it relaxed and DFT didn't, give 1.32 eV in this supercell. Taken as they stand, DFT's give a path in the ab plane at 1.23 eV. That figure comes from a run that broke down, so it is no result.", "In the supercell the potential has 1.32 eV for the saddle that limits its own easiest path, and on the same structures, with no atom moved, a second potential, PET-OMat, has 1.14 eV."]}, "run_times": {"this_property": ["The learned potential PET-MAD, relaxations and nudged elastic bands for a vacancy's hops, then single points of the smaller cell in PET-OMat (71 atoms, at least 13 paths, minima and saddles relaxed again with 287 atoms): 2.8 h on 16 vCPUs (AMD EPYC).", "The learned potential PET-MAD, finite-difference Hessian to precondition DFT's steps, 4 runs (71 atoms): 39 to 47 s each on 4 vCPUs (Intel Xeon), summing to 2.9 min.", "r²SCAN+rVV10 single point, 17 runs (71 atoms, 1 k-point, charged cell): 14 to 20 s each on 16 vCPUs (AMD EPYC), summing to 4.6 min.", "Together these used 46 vCPU-hours."]}}